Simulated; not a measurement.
{"material": "Sb(0001) on BeO(11−20) (wurtzite structure)", "family": "metal films on oxides and halides", "design": {"metal": "Sb(0001)", "substrate": "BeO(11-20)"}, "interface": "Sb(0001) on BeO(11−20) (wurtzite structure)", "metal_structure": "α-arsenic", "model": "A clean film on a clean face, at 0 K. It is strained to a common cell with at least six of its atoms to a layer, and never to a smaller one or a multiple of that, even where the two lattices match, so it usually meets the face at many different sites. The work of adhesion is the work to part them, or twice the metal's surface energy if that is less. The contact angle follows from it by the Young–Dupré equation.", "method": "r²SCAN+rVV10 with PAW, in the DFT code. The learned potential PET-MAD searched for the face's reconstruction and the film's placing, and DFT relaxed the lowest that it found, with the ceramic's lower half held and the film's outer layers rigid. There is no dipole correction. Each material's crystal, the ceramic's surface energy and the metal's were calculated once beforehand, and aren't among this design's timed runs. The crystals are from the DFT code, and a surface energy whose method isn't given above is from the DFT code.", "check_against_measurements": {"summary": "The work of adhesion was compared with published wetting, mostly read at second hand (Harding 1970, Ogino 1973, Li 1992, Gladkikh 2015, and others). Nearly all is of liquid drops, whose works were divided by 0.78, the median ratio of the liquids' measured tensions to the calculated surface energies. On 46 pairs, changes were 0.73 J/m² off, against 0.84 for predicting none, but changes of substrate alone were no better than predicting none, and Fe, Co and Ni on silica came out about 1 J/m² too low. So the least change is supported only for a change of metal. A single contact angle, fitted to all pairs, does better, at 0.60. Pairs that reacted in the laboratory were left out, though some are allowed here, such as Ti on MgO. The angle was not scored, and the height and the barrier are unchecked. Three pairs that were found later, on Y₂O₃ and BaTiO₃, were missed by 0.4 to 0.6 J/m², and leave those figures nearly as they are. Only 16 of the listed crystals were compared, so the rest are unchecked, as are films of Sb, Bi and compounds.", "properties": {"work of adhesion": {"bar": "missed, with an error in a change of 0.73 J/m² where at most 0.45 was allowed, and 73% of signs right where 80% were needed", "least_change_taken_as_resolved": "0.8 J/m²"}}, "failed": {"a work of adhesion's change between two substrates": "an error in a change of 0.68 J/m², against a bar of 0.45 and 0.60 for predicting no change"}}, "work_of_adhesion_J_per_m2": 0.24, "work_to_part_J_per_m2": 0.24, "work_to_part_before_sides_relax_J_per_m2": 0.25, "work_to_part_by_PET_MAD_J_per_m2": 0.11, "given_back_as_sides_relax_J_per_m2": {"film": 0.0, "ceramic": 0.0}, "contact_angle_degrees": 101, "metal_surface_energy_J_per_m2": 0.3, "ceramic_surface_energy_mean_of_both_faces_J_per_m2": 1.84, "first_layer_above_highest_ceramic_atom_angstrom": 3.17, "first_layer_to_nearest_ceramic_atom": {"Sb–Be": {"least_angstrom": 3.44, "mean_angstrom": 3.62, "film_atoms": 6, "film_atoms_near_the_least": 5, "near_means_within_angstrom": 0.35}, "Sb–O": {"least_angstrom": 3.29, "mean_angstrom": 3.48, "film_atoms": 6, "film_atoms_near_the_least": 5, "near_means_within_angstrom": 0.35}}, "in_the_top_angstrom_of_a_cell_of_the_bare_face": "2 O and 2 Be", "area_angstrom2": 101.5, "film_principal_strains": [0.0347, 0.008], "angle_as_laid_between_film_shortest_in_plane_bond_and_face_shortest_repeat_degrees": 0.0, "k_mesh": [6, 1, 1], "electron_barrier_with_HSE06_edges_eV": 5.42, "ceramic_HSE06_gap_on_its_mesh_eV": 9.62, "barrier_range_over_the_middle_atoms_eV": 0.22, "barrier_definition": "The bulk's HSE06 conduction edge, lined up on the electrostatic potential at the slab's middle atoms, less the slab's r²SCAN+rVV10 Fermi level. The range is the span of those atoms' line-ups. That span is between single sites of a thin, relaxed slab, and isn't the mean's error. In 173 test designs the innermost atoms alone moved the mean by at most about 0.25 eV.", "crystals": ["Sb is indexed in R-3m, with a = 4.328 Å, c = 11.344 Å, as DFT relaxed it. It started from the Crystallography Open Database's entry 9009655, which PET-MAD relaxed first."], "structure_relaxed_by_PET_MAD": {"cell_angstrom": [[0.0, 4.362, 0.0], [-23.267, 0.0, 0.0], [0.0, 0.0, 31.518]], "elements": ["Be", "Be", "Be", "Be", "Be", "O", "O", "O", "O", "O", "Be", "Be", "Be", "Be", "Be", "O", "O", "O", "O", "O", "Be", "Be", "Be", "Be", "Be", "Be", "Be", "Be", "Be", "Be", "O", "O", "O", "O", "O", "O", "O", "O", "O", "O", "Be", "Be", "Be", "Be", "Be", "O", "O", "O", "O", "O", "Be", "Be", "Be", "Be", "Be", "O", "O", "O", "O", "O", "Be", "Be", "Be", "Be", "Be", "Be", "Be", "Be", "Be", "Be", "O", "O", "O", "O", "O", "O", "O", "O", "O", "O", "Be", "Be", "Be", "Be", "Be", "Be", "Be", "Be", "Be", "Be", "O", "O", "O", "O", "O", "O", "O", "O", "O", "O", "Be", "Be", "Be", "Be", "Be", "O", "O", "O", "O", "O", "Be", "Be", "Be", "Be", "Be", "O", "O", "O", "O", "O", "Be", "Be", "Be", "Be", "Be", "Be", "Be", "Be", "Be", "Be", "O", "O", "O", "O", "O", "O", "O", "O", "O", "O", "Sb", "Sb", "Sb", "Sb", "Sb", "Sb", "Sb", "Sb", "Sb", "Sb", "Sb", "Sb", "Sb", "Sb", "Sb", "Sb", "Sb", "Sb", "Sb", "Sb", "Sb", "Sb", "Sb", "Sb", "Sb", "Sb", "Sb", "Sb", "Sb", "Sb", "Sb", "Sb", "Sb", "Sb", "Sb", "Sb"], "positions_angstrom": [[-1.718, 2.07, 5.68], [-6.371, 2.07, 5.68], [-11.025, 2.07, 5.68], [-15.678, 2.07, 5.68], [-20.332, 2.07, 5.68], [-1.571, 0.567, 5.5], [-6.225, 0.567, 5.5], [-10.878, 0.567, 5.5], [-15.532, 0.567, 5.5], [-20.185, 0.567, 5.5], [-2.934, 4.251, 5.682], [-7.588, 4.251, 5.682], [-12.241, 4.251, 5.682], [-16.894, 4.251, 5.682], [-21.548, 4.251, 5.682], [-3.082, 2.748, 5.502], [-7.736, 2.748, 5.502], [-12.389, 2.748, 5.502], [-17.042, 2.748, 5.502], [-21.696, 2.748, 5.502], [-0.76, -0.0, 6.768], [-5.413, -0.0, 6.768], [-10.066, -0.0, 6.768], [-14.72, -0.0, 6.768], [-19.373, -0.0, 6.768], [-3.893, 2.181, 6.768], [-8.547, 2.181, 6.768], [-13.2, 2.181, 6.768], [-17.854, 2.181, 6.768], [-22.507, 2.181, 6.768], [-0.779, 2.714, 6.8], [-5.433, 2.714, 6.8], [-10.086, 2.714, 6.8], [-14.74, 2.714, 6.8], [-19.393, 2.714, 6.8], [-3.874, 0.533, 6.801], [-8.527, 0.533, 6.801], [-13.181, 0.533, 6.801], [-17.834, 0.533, 6.801], [-22.488, 0.533, 6.801], [-1.554, 2.173, 8.177], [-6.208, 2.173, 8.177], [-10.861, 2.173, 8.177], [-15.515, 2.173, 8.177], [-20.168, 2.173, 8.177], [-1.545, 0.528, 8.163], [-6.198, 0.528, 8.163], [-10.852, 0.528, 8.163], [-15.505, 0.528, 8.163], [-20.158, 0.528, 8.163], [-3.098, 4.354, 8.178], [-7.752, 4.354, 8.178], [-12.405, 4.354, 8.178], [-17.058, 4.354, 8.178], [-21.712, 4.354, 8.178], [-3.108, 2.708, 8.164], [-7.762, 2.708, 8.164], [-12.415, 2.708, 8.164], [-17.069, 2.708, 8.164], [-21.722, 2.708, 8.164], [-0.776, 4.357, 9.509], [-5.429, 4.357, 9.509], [-10.082, 4.357, 9.509], [-14.736, 4.357, 9.509], [-19.389, 4.357, 9.509], [-3.878, 2.176, 9.509], [-8.531, 2.176, 9.509], [-13.185, 2.176, 9.509], [-17.838, 2.176, 9.509], [-22.492, 2.176, 9.509], [-0.776, 2.71, 9.509], [-5.429, 2.71, 9.509], [-10.082, 2.71, 9.509], [-14.736, 2.71, 9.509], [-19.389, 2.71, 9.509], [-3.878, 0.528, 9.509], [-8.531, 0.528, 9.509], [-13.185, 0.528, 9.509], [-17.838, 0.528, 9.509], [-22.492, 0.528, 9.509], [-3.098, 4.352, 10.833], [-7.752, 4.352, 10.835], [-12.404, 4.353, 10.832], [-17.06, 4.353, 10.833], [-21.712, 4.354, 10.837], [-1.554, 2.171, 10.834], [-6.209, 2.171, 10.833], [-10.861, 2.172, 10.833], [-15.516, 2.172, 10.831], [-20.169, 2.173, 10.836], [-3.107, 2.707, 10.861], [-7.762, 2.707, 10.862], [-12.414, 2.708, 10.858], [-17.069, 2.708, 10.863], [-21.722, 2.708, 10.865], [-1.545, 0.526, 10.863], [-6.199, 0.525, 10.862], [-10.851, 0.527, 10.862], [-15.507, 0.527, 10.858], [-20.159, 0.527, 10.863], [-3.895, 2.176, 12.245], [-8.548, 2.178, 12.248], [-13.201, 2.179, 12.242], [-17.856, 2.179, 12.25], [-22.505, 2.18, 12.254], [-3.874, 0.53, 12.22], [-8.526, 0.53, 12.224], [-13.181, 0.533, 12.216], [-17.835, 0.532, 12.222], [-22.486, 0.532, 12.227], [-0.758, 4.357, 12.251], [-5.413, 4.357, 12.25], [-10.065, 4.359, 12.251], [-14.719, 4.36, 12.241], [-19.374, 4.361, 12.251], [-0.778, 2.711, 12.224], [-5.433, 2.71, 12.22], [-10.086, 2.712, 12.221], [-14.74, 2.714, 12.216], [-19.394, 2.713, 12.226], [-2.929, 4.243, 13.319], [-7.583, 4.244, 13.329], [-12.236, 4.246, 13.316], [-16.887, 4.244, 13.318], [-21.543, 4.248, 13.334], [-1.725, 2.06, 13.322], [-6.377, 2.06, 13.322], [-11.032, 2.064, 13.32], [-15.683, 2.065, 13.316], [-20.333, 2.069, 13.336], [-3.083, 2.743, 13.523], [-7.734, 2.744, 13.527], [-12.391, 2.746, 13.518], [-17.04, 2.746, 13.528], [-21.695, 2.748, 13.538], [-1.573, 0.561, 13.529], [-6.222, 0.56, 13.532], [-10.88, 0.565, 13.528], [-15.53, 0.565, 13.518], [-20.184, 0.567, 13.532], [-11.626, 2.94, 16.966], [-31.045, 5.122, 16.922], [-19.401, 2.931, 16.895], [-15.519, 5.122, 16.949], [-27.158, 2.97, 16.897], [-23.269, 5.125, 16.886], [-10.321, 5.12, 18.42], [-29.729, 2.949, 18.373], [-18.108, 5.117, 18.371], [-14.208, 2.944, 18.411], [-25.838, 5.147, 18.355], [-21.963, 2.94, 18.352], [-12.869, 5.122, 20.727], [-8.991, 2.94, 20.727], [-20.625, 5.122, 20.727], [-16.747, 2.94, 20.727], [-28.38, 5.122, 20.727], [-24.503, 2.94, 20.727], [-11.576, 2.94, 22.237], [-30.966, 5.122, 22.237], [-19.332, 2.94, 22.237], [-15.454, 5.122, 22.237], [-27.088, 2.94, 22.237], [-23.21, 5.122, 22.237], [-10.284, 5.122, 24.508], [-29.673, 2.94, 24.508], [-18.04, 5.122, 24.508], [-14.162, 2.94, 24.508], [-25.795, 5.122, 24.508], [-21.918, 2.94, 24.508], [-12.869, 5.122, 26.018], [-8.991, 2.94, 26.018], [-20.625, 5.122, 26.018], [-16.747, 2.94, 26.018], [-28.38, 5.122, 26.018], [-24.503, 2.94, 26.018]]}, "structure_relaxed_by_DFT": {"cell_angstrom": [[0.0, 4.362, 0.0], [-23.267, 0.0, 0.0], [0.0, 0.0, 31.518]], "elements": ["Be", "Be", "Be", "Be", "Be", "O", "O", "O", "O", "O", "Be", "Be", "Be", "Be", "Be", "O", "O", "O", "O", "O", "Be", "Be", "Be", "Be", "Be", "Be", "Be", "Be", "Be", "Be", "O", "O", "O", "O", "O", "O", "O", "O", "O", "O", "Be", "Be", "Be", "Be", "Be", "O", "O", "O", "O", "O", "Be", "Be", "Be", "Be", "Be", "O", "O", "O", "O", "O", "Be", "Be", "Be", "Be", "Be", "Be", "Be", "Be", "Be", "Be", "O", "O", "O", "O", "O", "O", "O", "O", "O", "O", "Be", "Be", "Be", "Be", "Be", "Be", "Be", "Be", "Be", "Be", "O", "O", "O", "O", "O", "O", "O", "O", "O", "O", "Be", "Be", "Be", "Be", "Be", "O", "O", "O", "O", "O", "Be", "Be", "Be", "Be", "Be", "O", "O", "O", "O", "O", "Be", "Be", "Be", "Be", "Be", "Be", "Be", "Be", "Be", "Be", "O", "O", "O", "O", "O", "O", "O", "O", "O", "O", "Sb", "Sb", "Sb", "Sb", "Sb", "Sb", "Sb", "Sb", "Sb", "Sb", "Sb", "Sb", "Sb", "Sb", "Sb", "Sb", "Sb", "Sb", "Sb", "Sb", "Sb", "Sb", "Sb", "Sb", "Sb", "Sb", "Sb", "Sb", "Sb", "Sb", "Sb", "Sb", "Sb", "Sb", "Sb", "Sb"], "positions_angstrom": [[-1.718, 2.07, 5.68], [-6.371, 2.07, 5.68], [-11.025, 2.07, 5.68], [-15.678, 2.07, 5.68], [-20.332, 2.07, 5.68], [-1.571, 0.567, 5.5], [-6.225, 0.567, 5.5], [-10.878, 0.567, 5.5], [-15.532, 0.567, 5.5], [-20.185, 0.567, 5.5], [-2.934, 4.251, 5.682], [-7.588, 4.251, 5.682], [-12.241, 4.251, 5.682], [-16.894, 4.251, 5.682], [-21.548, 4.251, 5.682], [-3.082, 2.748, 5.502], [-7.736, 2.748, 5.502], [-12.389, 2.748, 5.502], [-17.042, 2.748, 5.502], [-21.696, 2.748, 5.502], [-0.76, 0.0, 6.768], [-5.413, 0.0, 6.768], [-10.066, 0.0, 6.768], [-14.72, 0.0, 6.768], [-19.373, 0.0, 6.768], [-3.893, 2.181, 6.768], [-8.547, 2.181, 6.768], [-13.2, 2.181, 6.768], [-17.854, 2.181, 6.768], [-22.507, 2.181, 6.768], [-0.779, 2.714, 6.8], [-5.433, 2.714, 6.8], [-10.086, 2.714, 6.8], [-14.74, 2.714, 6.8], [-19.393, 2.714, 6.8], [-3.874, 0.533, 6.801], [-8.527, 0.533, 6.801], [-13.181, 0.533, 6.801], [-17.834, 0.533, 6.801], [-22.488, 0.533, 6.801], [-1.554, 2.173, 8.177], [-6.208, 2.173, 8.177], [-10.861, 2.173, 8.177], [-15.515, 2.173, 8.177], [-20.168, 2.173, 8.177], [-1.545, 0.528, 8.163], [-6.198, 0.528, 8.163], [-10.852, 0.528, 8.163], [-15.505, 0.528, 8.163], [-20.158, 0.528, 8.163], [-3.098, 4.354, 8.178], [-7.752, 4.354, 8.178], [-12.405, 4.354, 8.178], [-17.058, 4.354, 8.178], [-21.712, 4.354, 8.178], [-3.108, 2.708, 8.164], [-7.762, 2.708, 8.164], [-12.415, 2.708, 8.164], [-17.069, 2.708, 8.164], [-21.722, 2.708, 8.164], [-0.776, 4.357, 9.509], [-5.429, 4.357, 9.509], [-10.082, 4.357, 9.509], [-14.736, 4.357, 9.509], [-19.389, 4.357, 9.509], [-3.878, 2.176, 9.509], [-8.531, 2.176, 9.509], [-13.185, 2.176, 9.509], [-17.838, 2.176, 9.509], [-22.492, 2.176, 9.509], [-0.776, 2.71, 9.509], [-5.429, 2.71, 9.509], [-10.082, 2.71, 9.509], [-14.736, 2.71, 9.509], [-19.389, 2.71, 9.509], [-3.878, 0.528, 9.509], [-8.531, 0.528, 9.509], [-13.185, 0.528, 9.509], [-17.838, 0.528, 9.509], [-22.492, 0.528, 9.509], [-3.098, 4.354, 10.836], [-7.755, 4.357, 10.849], [-12.402, 4.355, 10.836], [-17.065, 4.355, 10.84], [-21.712, 4.356, 10.845], [-1.551, 2.173, 10.837], [-6.21, 2.175, 10.841], [-10.857, 2.175, 10.844], [-15.519, 2.173, 10.835], [-20.167, 2.175, 10.848], [-3.106, 2.706, 10.847], [-7.764, 2.708, 10.858], [-12.412, 2.707, 10.847], [-17.072, 2.707, 10.856], [-21.72, 2.708, 10.855], [-1.545, 0.525, 10.852], [-6.201, 0.527, 10.853], [-10.849, 0.526, 10.857], [-15.51, 0.525, 10.844], [-20.159, 0.526, 10.857], [-3.891, 2.176, 12.239], [-8.543, 2.182, 12.264], [-13.203, 2.177, 12.235], [-17.858, 2.179, 12.259], [-22.5, 2.18, 12.254], [-3.875, 0.528, 12.21], [-8.526, 0.531, 12.233], [-13.184, 0.529, 12.206], [-17.84, 0.528, 12.22], [-22.489, 0.53, 12.221], [-0.758, 4.358, 12.249], [-5.414, 4.36, 12.248], [-10.066, 4.363, 12.262], [-14.721, 4.357, 12.231], [-19.382, 4.362, 12.262], [-0.773, 2.709, 12.213], [-5.429, 2.711, 12.214], [-10.085, 2.712, 12.228], [-14.741, 2.709, 12.205], [-19.395, 2.712, 12.23], [-2.942, 4.246, 13.331], [-7.592, 4.259, 13.377], [-12.255, 4.248, 13.332], [-16.901, 4.245, 13.335], [-21.564, 4.255, 13.363], [-1.706, 2.062, 13.329], [-6.357, 2.071, 13.345], [-11.027, 2.07, 13.353], [-15.67, 2.066, 13.33], [-20.321, 2.079, 13.38], [-3.068, 2.74, 13.49], [-7.721, 2.749, 13.523], [-12.401, 2.744, 13.494], [-17.033, 2.742, 13.521], [-21.698, 2.748, 13.521], [-1.58, 0.559, 13.508], [-6.212, 0.566, 13.515], [-10.893, 0.564, 13.521], [-15.535, 0.56, 13.482], [-20.194, 0.567, 13.526], [-11.624, 2.931, 16.781], [-31.103, 5.097, 16.7], [-19.4, 2.916, 16.634], [-15.494, 5.122, 16.761], [-27.223, 2.939, 16.676], [-23.257, 5.112, 16.64], [-10.345, 5.109, 18.258], [-29.79, 2.922, 18.169], [-18.127, 5.103, 18.143], [-14.214, 2.938, 18.251], [-25.872, 5.119, 18.123], [-21.973, 2.928, 18.134], [-12.857, 5.112, 20.446], [-8.979, 2.931, 20.446], [-20.613, 5.112, 20.446], [-16.735, 2.931, 20.446], [-28.369, 5.112, 20.446], [-24.491, 2.931, 20.446], [-11.564, 2.931, 21.956], [-30.954, 5.112, 21.956], [-19.32, 2.931, 21.956], [-15.442, 5.112, 21.956], [-27.076, 2.931, 21.956], [-23.198, 5.112, 21.956], [-10.272, 5.112, 24.227], [-29.661, 2.931, 24.227], [-18.028, 5.112, 24.227], [-14.15, 2.931, 24.227], [-25.783, 5.112, 24.227], [-21.906, 2.931, 24.227], [-12.857, 5.112, 25.738], [-8.979, 2.931, 25.738], [-20.613, 5.112, 25.738], [-16.735, 2.931, 25.738], [-28.369, 5.112, 25.738], [-24.491, 2.931, 25.738]]}, "run_times": ["search of a film's placings with PET-MAD (176 atoms): 62 s on 16 vCPUs (Intel Xeon).", "r²SCAN+rVV10 relaxation of a slab, 5 runs (36 to 176 atoms): 37 to 261 s each on 16 vCPUs (AMD EPYC, Intel Xeon).", "r²SCAN+rVV10 relaxation of a joined cell (176 atoms): 255 s on 16 vCPUs (AMD EPYC).", "r²SCAN+rVV10 relaxation of a bare slab, 2 runs (140 atoms): 126 to 185 s each on 16 vCPUs (Intel Xeon).", "r²SCAN+rVV10 relaxation of a bare film in the DFT code, 2 runs (36 atoms): 30 to 43 s each on 16 vCPUs (AMD EPYC).", "r²SCAN+rVV10 single point of a crystal (4 atoms): 3 s on 16 vCPUs (AMD EPYC).", "HSE06 single point of a crystal (4 atoms): 8 s on 16 vCPUs (AMD EPYC).", "r²SCAN+rVV10 single point of a joined cell (176 atoms): 80 s on 16 vCPUs (AMD EPYC)."]}